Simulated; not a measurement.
{"formula": "CaGe2O5", "space_group": "P-1", "property": "phonon spectrum", "method": {"name": "harmonic phonons by finite displacements in r²SCAN", "program": "The DFT code for the forces and phonopy 4.13 for the interpolation, with our own scripts for the force constants and sums", "known_error": "In our tests of r²SCAN on insulators without moments, the highest optical frequency at Γ, without any longitudinal shift, was typically 1.3% from the measured one (91 crystals) and the entropy at 298 K 1.2% (62), with nine in ten within about 6 and 4%, but one soft polar mode was 30% too low."}, "notes": ["The force constants are from frozen waves at 8 distinct wavevectors, on a superlattice that is at least 10 Å across.", "The LO–TO splitting is from Born charges and ε∞ found by perturbation theory with r²SCAN.", "The sums over the modes are given whether or not the crystal survives to each temperature, and leave out anharmonicity and thermal expansion.", "An instability between the calculated wavevectors could be missed, as could a weak one to a uniform strain.", "The Debye temperature is that of a Debye spectrum with the same mean frequency, and can lie far from the usual one, which rests on the sound waves.", "The dispersion's lines are in the reciprocal axes of the conventional cell, and run from Γ up to the wave that doubles the primitive cell. A point with * is interpolated, which is least sure for the lowest branches, and can make a real mode imaginary. At ζ = 0 the longitudinal modes have their shift for that direction.", "Wavevectors q are in the reciprocal axes of the conventional cell.", "The remaining notes are on the crystal's structure and ground state.", "The gap in r²SCAN is typically 20 to 30% too narrow, by our tests."], "structure": {"cell": {"a": 5.424, "b": 5.536, "c": 6.882, "alpha": 105.19, "beta": 101.96, "gamma": 106.73}, "sites": [["Ca", "2i", 0.3387, 0.6807, 0.2308], ["Ge", "1a", 0, 0, 0], ["Ge", "1b", 0, 0, 0.5], ["Ge", "2i", 0.3113, 0.6807, 0.7421], ["O", "2i", 0.068, 0.9299, 0.2459], ["O", "2i", 0.0787, 0.6851, 0.8849], ["O", "2i", 0.2597, 0.3571, 0.5812], ["O", "2i", 0.3, 0.8867, 0.589], ["O", "2i", 0.3777, 0.2346, 0.0656]], "relaxed_in": "r²SCAN", "starting_structure": "a measured one from the Crystallography Open Database"}, "values": {"has_imaginary_modes": false, "highest_frequency_cm-1": 891, "optical_frequencies_at_gamma_cm-1": [102, 121, 139, 151, 178, 183, 187, 211, 231, 245, 258, 258, 261, 270, 272, 289, 298, 308, 313, 316, 330, 338, 343, 353, 385, 412, 426, 439, 452, 464, 470, 481, 491, 532, 548, 659, 706, 709, 736, 743, 753, 813, 821, 825, 875], "frequencies_at_zone_boundary_cm-1": {"q = (1/2, 0, 0)": [75, 111, 126, 139, 147, 151, 167, 176, 184, 201, 208, 212, 217, 235, 238, 260, 265, 267, 277, 289, 302, 315, 333, 338, 350, 364, 376, 396, 402, 418, 448, 462, 463, 476, 507, 516, 531, 580, 671, 720, 729, 741, 766, 787, 809, 830, 834, 869], "q = (0, 1/2, 0)": [80, 103, 127, 136, 147, 148, 159, 188, 193, 194, 203, 216, 224, 241, 242, 256, 261, 263, 293, 296, 310, 315, 333, 335, 342, 352, 377, 391, 398, 427, 433, 453, 471, 479, 513, 525, 526, 574, 677, 714, 717, 735, 781, 793, 802, 829, 831, 884], "q = (0, 0, 1/2)": [86, 90, 94, 94, 158, 165, 166, 170, 191, 204, 213, 222, 241, 241, 252, 266, 267, 273, 289, 296, 302, 310, 327, 333, 339, 354, 398, 401, 406, 421, 434, 444, 462, 476, 491, 500, 540, 542, 707, 708, 724, 731, 752, 755, 820, 830, 868, 877], "q = (0, 1/2, 1/2)": [90, 117, 122, 122, 155, 158, 171, 188, 197, 197, 207, 209, 230, 230, 255, 257, 269, 270, 282, 301, 309, 313, 330, 335, 348, 368, 369, 380, 407, 418, 427, 447, 455, 479, 508, 536, 538, 548, 693, 707, 721, 723, 776, 783, 809, 813, 852, 891], "q = (1/2, 1/2, 0)": [93, 104, 113, 142, 148, 162, 168, 180, 182, 201, 217, 234, 238, 250, 259, 269, 272, 279, 283, 289, 303, 303, 314, 328, 355, 363, 368, 402, 413, 422, 427, 433, 467, 494, 501, 517, 550, 571, 647, 722, 728, 741, 791, 798, 806, 822, 844, 865], "q = (1/2, 0, 1/2)": [101, 120, 122, 131, 149, 152, 168, 186, 195, 200, 206, 210, 230, 233, 239, 256, 261, 274, 278, 291, 304, 317, 335, 352, 354, 365, 374, 376, 393, 414, 438, 449, 467, 468, 507, 528, 544, 553, 684, 710, 728, 743, 776, 777, 790, 818, 864, 871], "q = (1/2, 1/2, 1/2)": [125, 132, 141, 142, 156, 156, 169, 172, 194, 202, 208, 212, 220, 241, 259, 268, 282, 284, 287, 292, 301, 310, 318, 329, 365, 368, 380, 393, 395, 405, 433, 446, 472, 486, 498, 519, 539, 542, 690, 697, 736, 743, 775, 785, 804, 810, 862, 876]}, "dispersion_cm-1": {"(ζ, 0, 0)": {"ζ = 0": [0, 0, 0, 102, 121, 141, 151, 178, 184, 187, 211, 231, 246, 258, 259, 261, 272, 281, 289, 302, 311, 316, 328, 331, 343, 353, 367, 411, 412, 434, 452, 457, 464, 479, 491, 508, 532, 577, 659, 706, 723, 743, 752, 804, 814, 825, 835, 875], "ζ = 1/4*": [49, 72, 113, 119, 130, 147, 156, 163, 187, 204, 221, 225, 232, 234, 245, 252, 263, 271, 283, 303, 314, 319, 330, 339, 349, 357, 367, 392, 417, 432, 445, 454, 467, 476, 503, 510, 531, 578, 666, 715, 725, 740, 758, 799, 811, 828, 835, 873], "ζ = 1/2": [75, 111, 126, 139, 147, 151, 167, 176, 184, 201, 208, 212, 217, 235, 238, 260, 265, 267, 277, 289, 302, 315, 333, 338, 350, 364, 376, 396, 402, 418, 448, 462, 463, 476, 507, 516, 531, 580, 671, 720, 729, 741, 766, 787, 809, 830, 834, 869]}, "(0, ζ, 0)": {"ζ = 0": [0, 0, 0, 102, 121, 140, 151, 180, 183, 187, 214, 231, 247, 258, 258, 265, 272, 274, 289, 303, 308, 316, 329, 334, 343, 353, 384, 396, 412, 433, 447, 452, 464, 470, 491, 532, 537, 561, 659, 706, 719, 736, 743, 807, 816, 825, 851, 875], "ζ = 1/4*": [53, 70, 109, 122, 123, 150, 160, 163, 189, 203, 208, 218, 231, 239, 252, 262, 273, 273, 287, 296, 315, 319, 337, 341, 344, 351, 372, 380, 413, 432, 442, 448, 465, 479, 500, 527, 534, 568, 669, 709, 719, 734, 756, 804, 813, 828, 839, 880], "ζ = 1/2": [80, 103, 127, 136, 147, 148, 159, 188, 193, 194, 203, 216, 224, 241, 242, 256, 261, 263, 293, 296, 310, 315, 333, 335, 342, 352, 377, 391, 398, 427, 433, 453, 471, 479, 513, 525, 526, 574, 677, 714, 717, 735, 781, 793, 802, 829, 831, 884]}, "(0, 0, ζ)": {"ζ = 0": [0, 0, 0, 102, 121, 148, 151, 178, 183, 187, 212, 231, 249, 258, 258, 263, 271, 272, 289, 299, 309, 316, 330, 336, 343, 353, 359, 410, 412, 437, 452, 464, 470, 474, 482, 491, 532, 549, 659, 706, 712, 743, 751, 813, 819, 825, 852, 875], "ζ = 1/4*": [44, 55, 97, 107, 125, 142, 164, 176, 188, 196, 213, 227, 244, 251, 258, 263, 268, 277, 285, 294, 308, 322, 323, 330, 343, 357, 369, 407, 412, 434, 440, 455, 466, 475, 486, 497, 535, 546, 677, 709, 713, 741, 750, 786, 819, 831, 861, 877], "ζ = 1/2": [86, 90, 94, 94, 158, 165, 166, 170, 191, 204, 213, 222, 241, 241, 252, 266, 267, 273, 289, 296, 302, 310, 327, 333, 339, 354, 398, 401, 406, 421, 434, 444, 462, 476, 491, 500, 540, 542, 707, 708, 724, 731, 752, 755, 820, 830, 868, 877]}}, "density_of_states": {"bin_width_cm-1": 50, "percent_of_modes": [0, 2, 8, 10, 10, 11, 10, 7, 8, 5, 6, 2, 0, 2, 6, 4, 5, 3]}, "mean_frequency_cm-1": 402, "mean_frequency_by_element_cm-1": {"Ca": 219, "Ge": 292, "O": 482}, "debye_temperature_of_the_mean_frequency_K": 771, "widest_gap_cm-1": 51, "branch_groups": [{"branches": 38, "range_cm-1": [0, 596], "kinetic_energy_percent": {"O": 55, "Ge": 29, "Ca": 16}}, {"branches": 10, "range_cm-1": [647, 891], "kinetic_energy_percent": {"O": 90}}], "zero_point_energy_meV_per_atom": 74.8, "vibrational_free_energy_meV_per_atom": {"50 K": 75, "100 K": 74, "200 K": 67, "298 K": 53, "600 K": -24, "1000 K": -181}, "vibrational_entropy_J_per_K_mol_atoms": {"50 K": 0.7, "100 K": 3.3, "200 K": 10.4, "298 K": 16.8, "600 K": 31.3, "1000 K": 43.3}, "isochoric_heat_capacity_J_per_K_mol_atoms": {"50 K": 1.8, "100 K": 6.6, "200 K": 14.0, "298 K": 18.1, "600 K": 22.7, "1000 K": 24.1}, "isochoric_specific_heat_at_298_K_J_per_g_K": 0.546, "mean_on_site_force_constant_N_per_m": {"Ca": 134, "Ge": 502, "O": 266}, "rms_displacement_along_one_axis_at_298_K_Å": {"Ca": 0.083, "Ge": 0.058, "O": 0.077}, "rms_displacement_along_one_axis_at_0_K_Å": {"Ca": 0.048, "Ge": 0.033, "O": 0.054}, "rms_displacement_by_axis_at_298_K_Å": {"Ca": {"a": 0.075, "b": 0.076, "c": 0.102}, "Ge": {"a": 0.059, "b": 0.057, "c": 0.057}, "O": {"a": 0.075, "b": 0.075, "c": 0.08}}}, "ground_state": {"method": "r²SCAN", "program": "dft", "energy_above_hull_meV_per_atom": 0, "magnetic_order": "none"}, "notes_on_the_results": {"notes": ["The optical frequencies at Γ are without the shift of the longitudinal modes, which takes none above the highest.", "The zone's boundary is listed only where a wave doubles the cell. The softest mode there has 48% of its kinetic energy on Ge, 29% on Ca and 23% on O, and moves the atoms mostly along c. Ca moves furthest."]}, "run_times": {"this_property": ["r²SCAN single point, 55 runs (16 atoms, 96 k-points): 16 to 25 s each on 4 vCPUs (AMD EPYC), summing to 19 min.", "r²SCAN single point, 177 runs (32 atoms, 48 k-points): 11 to 26 s each on 16 vCPUs, summing to 48 min.", "r²SCAN DFPT permittivity and Born charges with their ground state (16 atoms, 60 k-points, 60-point k-mesh for the density and further k-points of its own for the field's response): 22 s on 16 vCPUs (AMD EPYC).", "phonopy, phonon spectrum and thermal properties from given force constants (16 atoms): 28 s on 4 vCPUs (Intel Xeon).", "phonopy, phonon density of states from given force constants (16 atoms): 11 s on 4 vCPUs (Intel Xeon).", "phonopy, phonon dispersion from given force constants (16 atoms): 1 s on 4 vCPUs (Intel Xeon).", "Together these used 14 vCPU-hours."]}}